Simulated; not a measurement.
{"formula": "FeAlH3", "space_group": "Cmcm", "property": "Bader charges", "method": {"name": "r²SCAN+rVV10, with Bader's analysis of the density", "program": "our DFT code", "known_error": "In our tests on over 100 crystals, our DFT code's and VASP's mean charges of an element differed by 0.01 e in the median, and by about 0.3 e at most, in perchlorates, where our DFT code's match a calculation with all the electrons."}, "notes": ["Sites are numbered by element in the order of the structure's list, and are given only where an element's atoms differ by 0.05 e or more.", "A Bader charge is not an oxidation state: in a salt it's usually smaller, and in an alloy it also counts how the atoms share the space.", "Our own script averages the atoms' charges, and gives any maximum of the density on a bond between two like atoms of a non-metal or metalloid to those atoms."], "caution": "The crystal's structure or ground state is in some doubt; see the notes after the results.", "structure": {"cell": {"a": 2.801, "b": 12.616, "c": 4.09}, "sites": [["Fe", "4c", 0, 0.0819, 0.25], ["Al", "4c", 0, 0.4212, 0.25], ["H", "4c", 0, 0.643, 0.25], ["H", "8f", 0, 0.1731, 0.0037]], "relaxed_in": "r²SCAN+rVV10", "starting_structure": "a calculated one from the Alexandria database"}, "values": {"mean_charges_e": {"Fe": -1.08, "Al": 2.19, "H": -0.37}, "charges_of_unlike_sites_e": {"H1": -0.28, "H2": -0.42}, "mean_basin_volumes_Å3": {"Fe": 14.1, "Al": 4.9, "H": 5.7}}, "ground_state": {"method": "r²SCAN+rVV10", "program": "our DFT code", "energy_above_hull_meV_per_atom": 86, "magnetic_order": "none"}, "notes_on_the_results": {"notes": ["The remaining notes are on the crystal's structure and ground state.", "In r²SCAN+rVV10, a gap as narrow as this crystal's is often half the real one, or less."]}, "run_times": {"this_property": ["Our DFT code, r²SCAN+rVV10 single point with Bader charges (10 atoms, 560 k-points): 28 s on 4 vCPUs (Intel Xeon)."]}}